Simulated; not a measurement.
{"formula": "Na3Sc2IrO6", "space_group": "C2/m", "property": "orbital make-up of the electronic states", "method": {"name": "r²SCAN, with Löwdin's projections of the states", "program": "our DFT code", "known_error": "In our tests on 61 crystals, our DFT code and VASP agreed within 0.05 eV on a centre and 1 point on a share nine times in ten, but another choice of orbitals often changes a share by 10 to 60% of itself, and typically moves a centre by 0.1 eV, or by 0.3 for an early metal's d and 0.7 for a metal's p."}, "notes": ["Our DFT code projects the states on free atoms' orbitals, made orthogonal by Löwdin's method, and our own script averages over energy, so counts and shares are approximate.", "A shell's centre is the mean energy of the middle 80% of its filled states, over all its element's atoms, and its marks are the means around their 10% and 90% points. Its count includes its share of the bonds, so a formally empty shell has one too.", "What a shell has below the lowest energy that is counted, as in the 2s bands of N, O and F, is left out, so its count can be short.", "Energies are from the valence-band top, and states are counted down to −12 eV. A shell may have gaps between its marks, so its centre is a mean and needn't be a level. Weight in a distant band can pull a mark far out, and the centre too.", "The shares of the highest filled and the lowest empty state are means over any states that are degenerate with them. Those within 0.3 eV can differ, since a flatter band nearby can outweigh that state.", "The rest of the states lies in shells that aren't named, such as most elements' outer s, or in no orbital, as between the atoms. Most metals' empty p shells aren't projected on, so their neighbours' counts and shares take in part of that weight.", "The d shell of Sc is wide enough to take in part of the neighbours' states, so its weight in the filled states can be too high.", "These states are calculated without spin–orbit coupling, which would split Ir 5d.", "The remaining notes are on the crystal's structure and ground state.", "In our tests on compounds of Rh, Ir, Pd, Pt or Au with oxygen or a halogen, the gap in r²SCAN was typically 30 to 50% narrower than HSE06's, which may itself be too wide.", "With spin–orbit coupling a gap in r²SCAN is usually too narrow, so it needn't be nearer the real one than the gap without."], "values": {"filled_shells": {"Sc 3d": {"electrons_per_atom": 1.2, "centre_eV": -4.13, "lower_mark_eV": -5.7, "upper_mark_eV": -2.1}, "Ir 5d": {"electrons_per_atom": 7.2, "centre_eV": -2.23, "lower_mark_eV": -5.4, "upper_mark_eV": -0.1}, "O 2p": {"electrons_per_atom": 5.1, "centre_eV": -3.75, "lower_mark_eV": -5.5, "upper_mark_eV": -2.0}}, "shares_within_0.3_eV_of_the_valence_band_top_percent": {"Ir 5d": 65, "O 2p": 30, "Sc 3d": 3, "the rest": 2}, "shares_within_0.3_eV_of_the_conduction_band_bottom_percent": {"Ir 5d": 53, "O 2p": 25, "Sc 3d": 13, "the rest": 10}, "shares_of_the_highest_filled_state_percent": {"Ir 5d": 60, "O 2p": 39, "Sc 3d": 1, "the rest": 1}, "shares_of_the_lowest_empty_state_percent": {"Ir 5d": 53, "O 2p": 21, "Sc 3d": 11, "the rest": 15}}, "structure": {"cell": {"a": 5.374, "b": 9.295, "c": 5.699, "beta": 108.21}, "sites": [["Na", "2a", 0, 0, 0], ["Na", "4g", 0, 0.3377, 0], ["Sc", "4h", 0, 0.167, 0.5], ["Ir", "2d", 0, 0.5, 0.5], ["O", "4i", 0.2353, 0, 0.7098], ["O", "8j", 0.2373, 0.3329, 0.7109]], "relaxed_in": "r²SCAN", "starting_structure": "a calculated one, made by putting other elements into a structure from the Materials Project or the Crystallography Open Database and relaxing it with the learned potential PET-OMat"}, "ground_state": {"method": "r²SCAN", "program": "our DFT code", "energy_above_hull_meV_per_atom": 23, "magnetic_order": "none"}, "run_times": {"this_property": ["Our DFT code, r²SCAN single point with density of states (12 atoms, 180 k-points, 1,690-point k-mesh for the density of states): 10 s on 16 vCPUs (AMD EPYC)."]}}